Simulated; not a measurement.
{"step": "Al(C2H5)(Cp)* → Al(Cp)* + C2H5*", "abbreviations": {"Cp": "cyclopentadienyl, C5H5"}, "face": "RuAl(100)", "about": "Part of a network of reactions for the thermal atomic layer deposition of RuAl on itself. The slab was cut from the crystal at rev-vdW-DF2's lattice (a = 2.993 Å), and is 8.8 Å thick, with its lowest 57% of atoms held and Al outermost. In rev-vdW-DF2 it had the lowest surface energy of 8 endings of 5 low-index faces that aren't polar, each in its smallest cell, at chemical potentials midway between those of the film's equilibria with its two neighbouring solids. In rev-vdW-DF2's tests of this slab with Cl, CO and an adatom, a finer k-mesh than the energies' moved an energy of adsorption by up to 0.02 eV (0.9%), a wider cell (where the site was the same) by 0.02 eV (0.9%), and more held layers by 0.02 eV (1.2%), where the percentages are of those energies' mean size.", "method": "Plane-wave PAW DFT in our DFT code. rev-vdW-DF2 made the structures and vibrations, from starts that learned potentials proposed, and r²SCAN+rVV10, optB88-vdW and RPBE are single points on those structures. optB88-vdW is close kin to rev-vdW-DF2, so their agreement shows little, and RPBE has no dispersion, so it binds large fragments too weakly. A star marks what is adsorbed. Each fragment is alone in its cell on a clean face, where a film that grows is crowded and rough. Energies are electronic, with no zero-point energy unless they say so. The slab is Al48Ru36, with its lowest 48 atoms held, in a cell of 1.07 nm² by 27.5 Å, with a dipole correction. Its k-mesh is 2×2 shifted for structures and 3×3 for energies, which are extrapolated from a Gaussian smearing of 0.2 eV. Each energy had a search for lower electronic states. rev-vdW-DF2's also tested for a magnet, and the other methods have spin only where it found one. Wavenumbers are with the slab held still, so by the reduced mass the stretch of a bond to one of its atoms is too low, by up to about half where that atom is much the lighter. Reactants and products are each at their lowest found, and apart, from runs that aren't among those timed here. Atoms count as bonded within 1.22 times the sum of their covalent radii plus 0.1 Å, and hollows of different stacking aren't told apart.", "search": "The learned potential PET-MAD began 18 scans and 40 guesses with the bonds half made, and refined the lowest, which it also tried at 24 other places. Another learned potential climbed from 32 copies of the lowest tops. DFT tried 3 of the lowest paths, and a lower one may exist. Moves between sites and conformers are taken to be faster than the step. One calculator jumped between all these structures, which is the likely cause of any warning on its trajectory's energy.", "known_errors": ["Against 15 barriers of small molecules on Ru, Rh, Ir and NiAl, derived from measurements (three are those of functionals that match molecular beams, one of them RPBE), the mean absolute error was 0.41 eV (46% of the mean size) in rev-vdW-DF2, 0.50 (55%) in r²SCAN+rVV10, 0.35 (39%) in optB88-vdW and 0.16 (18%) in RPBE. On average rev-vdW-DF2 put the 7 from the gas 0.56 eV (77%) too low, the 5 splittings on the surface 0.29 eV (31%) too low and the 3 recombinations 0.28 eV (22%) too high. In rev-vdW-DF2, 29 differences between them of over 0.2 eV (0.87 on average) were 58% off, and 86% had the right sign. So rev-vdW-DF2 missed our pass mark (0.2 eV and 25%, with differences under 50% off and 85% right in sign). RPBE met it. Trends between faces are barely tested. No measured case had a halogen, a precursor or a large ligand, or was on Mo or a silicide.", "In all 26 whole reactions that were checked against tabulated enthalpies (of metal halides, carbonyls and RuO₄), all four methods put the way from the gaseous precursor to the film too far uphill, by a mean 1.6 to 1.9 eV a molecule (47% to 57% of the mean size). Their spread doesn't show this error, and how it's shared among the steps is unknown.", "A random 162 steps were searched again on PET-MAD alone, about three times as hard and from another seed. In rev-vdW-DF2 its top was over 0.1 eV lower (about 14% of a typical barrier) in 24, and that much higher in 11. Only 10 of the lower ones were converged saddles that lead to the products, and those were at most 0.5 eV lower.", "As a test of the program alone, VASP made r²SCAN+rVV10 single points on the same structures for 1099 steps of smaller fragments without spin. Its barriers differed from our DFT code's by a mean 0.004 eV (0.6% of their mean size), and by at most 0.03."], "outcome": "The top is a saddle that was converged on DFT's forces, with a negative curvature along its mode. DFT relaxations from its two sides gave the structures before and after it. Those could stop at 0.05 eV/Å, so either may be a shelf and no true minimum.", "top_above_the_reactants_eV": {"rev-vdW-DF2": 0.67, "r²SCAN+rVV10": 0.83, "optB88-vdW": 0.63, "RPBE": 0.3, "range": "0.53 eV, 87% of their mean size (0.20 eV without RPBE)"}, "reaction_energy_eV": {"rev-vdW-DF2": 0.44, "r²SCAN+rVV10": 0.65, "optB88-vdW": 0.37, "RPBE": -0.16, "range": "0.81 eV, 200% of their mean size (0.28 eV without RPBE)", "signs": "differ, but only by RPBE's"}, "rates": {"about": "By transition-state theory, at kT/h over the highest in free energy of the top and the two sides, with no tunnelling, diffusion or count of equivalent paths. Where two fragments meet, a constant is per site, and is to be multiplied by both coverages. The adsorbate's atoms vibrate harmonically on a rigid slab, with imaginary modes and those under 50 cm⁻¹ raised to that, which understates the entropy of what is loosely bound.", "°C": [200, 300, 400], "forward": {"rev-vdW-DF2_zero_point_change_to_the_top_eV": 0.01, "rev-vdW-DF2_prefactor_over_the_top_at_300_°C_per_s": "1.6e+14", "log10_rate_constant_per_s": {"rev-vdW-DF2": [6.9, 8.2, 9.2], "r²SCAN+rVV10": [5.2, 6.8, 8.0], "optB88-vdW": [7.3, 8.6, 9.5], "RPBE": [10.8, 11.5, 11.9], "range": [5.6, 4.7, 3.9], "range_without_RPBE": [2.1, 1.8, 1.5]}}, "backward": {"rev-vdW-DF2_zero_point_change_to_the_top_eV": -0.03, "rev-vdW-DF2_prefactor_over_the_top_at_300_°C_per_s": "9.8e+11", "log10_rate_constant_per_s": {"rev-vdW-DF2": [9.9, 10.3, 10.5], "r²SCAN+rVV10": [10.4, 10.7, 10.9], "optB88-vdW": [9.6, 10.0, 10.3], "RPBE": [7.4, 8.2, 8.8], "range": [3.0, 2.5, 2.1], "range_without_RPBE": [0.8, 0.7, 0.6]}}}, "in_rev-vdW-DF2": {"apart": {"Al(C2H5)(Cp)*": "Al to 4 Al and 1 Ru; C to 1 Al (×4)", "Al(Cp)*": "Al to 1 Al", "C2H5*": "C to 1 Al"}, "along_the_path": {"before": {"eV_against_the_top_on_the_structures_mesh": -0.05, "parting_Al1–C2_Å": 2.12, "bonded": "Al to 2 Al; C to 1 Al"}, "top": {"eV_against_the_top_on_the_structures_mesh": 0.0, "parting_Al1–C2_Å": 2.4, "bonded": "Al to 2 Al; C to 1 Al"}, "after": {"eV_against_the_top_on_the_structures_mesh": -0.3, "parting_Al1–C2_Å": 3.7, "bonded": "Al to 1 Al; C to 1 Al"}}, "at_the_top": {"bonds_to_the_slab_Å": {"Al1–Al(s)": [2.56, 3.04], "C2–Al(s)": [2.17]}, "own_bonds_Å": {"Al1–C2": 2.4, "C2–C5": 1.54, "Al1–C9": 2.51, "C9–C11": 1.41, "Al1–C13": 2.54, "C11–C13": 1.41, "Al1–C15": 2.25, "C13–C15": 1.42, "Al1–C17": 2.22, "C9–C17": 1.43, "C15–C17": 1.44}, "bader_charge_e": -0.87, "bader_charges_e": {"Al1": 0.8, "C2": -0.77, "C5": 0.01, "C9": -0.16, "C11": -0.09, "C13": -0.12, "C15": -0.29, "C17": -0.31}, "work_function_eV": {"clean": 3.36, "with_it": 3.32}, "largest_move_of_a_slab_atom_Å": 0.25, "wavenumbers_cm-1": "77i 24 51 55 73 96 101 115 151 171 192 231 242 349 410 447 558 586 753 758 786 827 833 844 853 875 921 969 995 1000 1046 1056 1117 1139 1173 1240 1342 1348 1350 1372 1412 1422 1426 1433 2805 2865 2911 2920 2955 3085 3117 3124 3130 3143", "structure_Å": "Al1 0.00 0.00 2.41; C2 2.31 -0.61 2.40; H3 1.82 -1.30 3.12; H4 3.18 -1.26 2.11; C5 2.89 0.62 3.12; H6 3.36 0.37 4.08; H7 3.66 1.10 2.49; H8 2.13 1.40 3.31; C9 -2.02 -1.19 3.31; H10 -2.67 -1.82 2.70; C11 -2.32 0.11 3.76; H12 -3.20 0.69 3.49; C13 -1.25 0.57 4.55; H14 -1.16 1.55 5.01; C15 -0.26 -0.45 4.60; H16 0.67 -0.44 5.17; C17 -0.74 -1.56 3.81; H18 -0.27 -2.54 3.71; Al(s) -0.44 1.09 0.14; Al(s) 2.05 -0.58 0.25"}}, "run_times": ["a search for a fragment's poses with the learned potential PET-MAD (102 atoms): 1,015 s on 16 vCPUs (AMD EPYC).", "a search for a step's saddles with the learned potential PET-MAD (102 atoms): 2,194 s on 16 vCPUs (AMD EPYC).", "rev-vdW-DF2 search for a saddle and its ends in our DFT code, with the learned potential PET-MAD choosing the steps, 2 runs (102 atoms): 664 to 1,101 s each on 16 vCPUs (AMD EPYC).", "rev-vdW-DF2 relaxation of a slab in our DFT code (84 atoms): 28 s on 16 vCPUs (AMD EPYC).", "rev-vdW-DF2 single point on a slab in our DFT code, with a search for lower electronic states, 3 runs (84 to 102 atoms): 16 to 235 s each on 16 vCPUs (AMD EPYC).", "r²SCAN+rVV10 single point on a slab in our DFT code, with a search for lower electronic states, 2 runs (84 to 102 atoms): 105 to 202 s each on 16 vCPUs (AMD EPYC).", "optB88-vdW single point on a slab in our DFT code, with a search for lower electronic states, 2 runs (84 to 102 atoms): 30 to 62 s each on 16 vCPUs (AMD EPYC).", "RPBE single point on a slab in our DFT code, with a search for lower electronic states, 2 runs (84 to 102 atoms): 25 to 39 s each on 16 vCPUs (AMD EPYC).", "searches for saddles and their ends with a learned potential, and not DFT (102 atoms): 27 s on one shared H100.", "rev-vdW-DF2 force constants of an adsorbate by finite differences in our DFT code, 3 runs (102 atoms): 642 to 730 s each on 16 vCPUs (AMD EPYC)."]}